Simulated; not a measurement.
{"formula": "K3Mg2CdCl9", "space_group": "P-3m1", "property": "relaxed structure and formation energy", "method": {"name": "r²SCAN+rVV10", "program": "dft"}, "notes": ["A learned potential took the relaxation's first steps, and DFT finished it. No distortion of lower symmetry was looked for, except any that an order of spins or orbitals brings, so the crystal may be unstable against one.", "The hull is built from a list of measured and predicted phases of these elements, in the same method. Most of those were relaxed by a learned potential and then loosely by DFT, which in a few left the potential's cell as it was.", "A label such as K1 counts that element's sites, in the structure's order.", "The formation energy is relative to bcc K, hcp Mg, hcp Cd and Cl₂ molecules.", "Our list of phases has no other structure of this formula, so none was compared.", "The gap of a halide in r²SCAN+rVV10 is typically 25 to 35% too narrow, by our tests."], "values": {"formation_energy_eV_per_atom": -2.093, "energy_above_hull_meV_per_atom": 40, "cohesive_energy_eV_per_atom": 3.4, "band_gap_eV": 4.15, "gap_is_direct": false, "least_direct_gap_eV": 4.33, "density_g_per_cm3": 2.63, "volume_Å3_per_atom": 25.16, "magnetic_order": "none", "dimensions_of_bonding": 3, "is_polar": false, "nearest_neighbours_Å": {"Mg–Cl": 2.47, "Cd–Cl": 2.58, "K–Cl": 3.53}, "neighbours": {"K1": "12 Cl (6 at 3.53 and 6 at 3.54 Å) [KCl₁₂ cuboctahedron]", "K2": "12 Cl (6 at 3.54, 3 at 3.55 and 3 at 3.56 Å) [KCl₁₂ cuboctahedron]", "Mg": "6 Cl at 2.47 Å [MgCl₆ octahedron]", "Cd": "6 Cl at 2.58 Å [CdCl₆ octahedron]", "Cl1": "2 Mg at 2.47 Å (180° apart) and 4 K (2 at 3.54 and 2 at 3.55 Å)", "Cl2": "1 Mg at 2.47 Å, 1 Cd at 2.58 Å and 4 K (1 at 3.53, 2 at 3.54 and 1 at 3.56 Å)"}, "lowest_mixture_of_other_formulas": [{"formula": "KMgCl3", "space_group": "Pnma", "share_of_atoms": 0.667, "formation_energy_eV_per_atom": -2.292, "structure_is_from": "Alexandria"}, {"formula": "KCdCl3", "space_group": "Pnma", "share_of_atoms": 0.333, "formation_energy_eV_per_atom": -1.818, "structure_is_from": "the Materials Project"}], "energy_above_that_mixture_meV_per_atom": 40}, "structure": {"cell": {"a": 7.083, "c": 8.687}, "sites": [["K", "1a", 0, 0, 0], ["K", "2d", "1/3", "2/3", 0.3343], ["Mg", "2d", "1/3", "2/3", 0.84], ["Cd", "1b", 0, 0, 0.5], ["Cl", "3e", 0.5, 0, 0], ["Cl", "6i", 0.1706, 0.8294, 0.673]], "relaxed_in": "r²SCAN+rVV10", "before_relaxation": {"source": "a calculated one from the Alexandria database", "space_group": "P-3m1", "cell": {"a": 7.204, "c": 8.845}, "sites": [["K", "1a", 0, 0, 0], ["K", "2d", "1/3", "2/3", 0.3334], ["Mg", "2d", "1/3", "2/3", 0.8401], ["Cd", "1b", 0, 0, 0.5], ["Cl", "3e", 0.5, 0, 0], ["Cl", "6i", 0.1707, 0.8293, 0.6737]]}}, "notes_on_the_results": {"notes": ["Through its 6 Cl, Mg shares corners with 3 Mg (Mg–Cl–Mg 180°) and 3 Cd. Through its 6 Cl, Cd shares corners with 6 Mg. That count leaves out K.", "No moments survive from a start with parallel spins.", "The band gap is indirect, from A to Γ. The least direct gap lies at Γ."], "on_the_method": {"known_error": "On compounds with a large volume per atom in our tests, it missed measured formation enthalpies by 0.06 eV per atom and volumes by 1.7% on average. Its competing phases and elements may have used any of our builds. Put on one zero, their energies agreed within 0.13 meV per atom in nine of ten, but about one magnetic run in fifty ended in another state."}}, "run_times": {"relaxation_and_ground_state": ["The learned potential PET-MAD, first guess at the structure, which DFT may not use (15 atoms): 18 s on 4 vCPUs (AMD EPYC).", "r²SCAN+rVV10 single point (15 atoms, 36 k-points, spin-polarised): 17 s on 4 vCPUs (Intel Xeon).", "r²SCAN+rVV10 relaxation, 2 runs (15 atoms): 8 s (135 k-points, 2 steps) and 11 s (36 k-points, 6 steps) on 16 vCPUs (Intel Xeon).", "r²SCAN+rVV10 single point with band energies (15 atoms, 36 k-points, bands at 25 k-points): 7 s on 16 vCPUs (Intel Xeon).", "r²SCAN+rVV10 single point with band energies (15 atoms, 36 k-points, bands at 6 k-points): 10 s on 4 vCPUs (Intel Xeon).", "Together these used 9.9 vCPU-minutes."]}}